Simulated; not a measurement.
{"formula": "BaMg2Si2", "space_group": "P2_1/m", "property": "Bader charges", "method": {"name": "r²SCAN, with Bader's analysis of the density", "program": "our DFT code", "known_error": "In our tests on over 100 crystals, our DFT code's and VASP's mean charges of an element differed by 0.01 e in the median, and by about 0.3 e at most, in perchlorates, where our DFT code's match a calculation with all the electrons."}, "notes": ["Sites are numbered by element in the order of the structure's list, and are given only where an element's atoms differ by 0.05 e or more.", "A Bader charge is not an oxidation state: in a salt it's usually smaller, and in an alloy it also counts how the atoms share the space.", "Our own script averages the atoms' charges, and gives any maximum of the density on a bond between two like atoms of a non-metal or metalloid to those atoms.", "Electrons between the atoms, as in an electride, count as an atom's unless the density has a maximum there."], "structure": {"cell": {"a": 4.738, "b": 4.466, "c": 11.465, "beta": 93.99}, "sites": [["Ba", "2e", 0.2054, 0.25, 0.2558], ["Mg", "2e", 0.3352, 0.25, 0.8775], ["Mg", "2e", 0.7489, 0.25, 0.4998], ["Si", "2e", 0.2722, 0.25, 0.637], ["Si", "2e", 0.8562, 0.25, 0.99]], "relaxed_in": "r²SCAN", "starting_structure": "a calculated one from the Alexandria database"}, "values": {"mean_charges_e": {"Ba": 1.17, "Mg": 1.5, "Si": -2.08}, "charges_of_unlike_sites_e": {"Si1": -2.68, "Si2": -1.49}, "mean_basin_volumes_Å3": {"Ba": 27.8, "Mg": 7.6, "Si": 39.1}}, "ground_state": {"method": "r²SCAN", "program": "our DFT code", "energy_above_hull_meV_per_atom": 50, "magnetic_order": "none"}, "notes_on_the_results": {"notes": ["The remaining notes are on the crystal's structure and ground state.", "The crystal lies 50 meV per atom above another structure of this formula, a measured one (COD 7222654) in space group I4/mmm."]}, "run_times": {"this_property": ["Our DFT code, r²SCAN single point with Bader charges (10 atoms, 384 k-points): 7 s on 16 vCPUs (AMD EPYC)."]}}